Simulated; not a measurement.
{"material": "amorphous SiO₂/largely crystalline HfO₂ with an oxide layer of 75% Nb and 25% Sn", "family": "dipole layers between amorphous silica and largely crystalline hafnia", "design": {"dopant": "Nb", "codopant": "Sn", "share": 25}, "added_cations_1e14_per_cm2": {"Nb": 5.44, "Sn": 1.81}, "method": "Learned potentials made this structure. NEP89 quenched the two films, and PET-MAD relaxed them, and then, with every mass set to 25 u, melted the middle of the stack at 5000 K, held it at 3200 K for 4.5 ps, cooled it to 1400 K in 9 ps and then to 100 K, and relaxed it. r²SCAN at 500 eV (PAW, Γ point, dipole correction) then relaxed it for up to 12 steps, towards 0.12 eV/Å. Atoms tagged 0 stayed where the potentials put them, and those tagged 2 moved as one body. The undoped stacks' and crystalline oxides' values were calculated beforehand in the DFT code, with the same PAW files. A threshold shift is the vacuum step of a blank, which is the same stack with a layer of HfO₂, less this stack's.", "check_against_measurements": "This method missed its check: for six elements, differences between mean shifts were 0.32 V off, where 0.25 was allowed and predicting no change gives 0.44. That supports a large change's direction, and not its size. The other quantities are unchecked. No measured shift was compared for Nb. No measured shift was compared for Sn.", "limits": "There is no silicon channel, gate metal or fixed charge, and the layer was put at the interface by hand. The potentials have no explicit long-range electrostatics. PET-MAD's energies favour large dipoles more than r²SCAN's do, so it probably exaggerates differences between layers. The slab's free faces can set its gap. The melt's height is fixed by an assumed volume for each oxide, which the added thickness mostly repeats.", "note": "This is one small glass. Its step scatters from glass to glass by 0.6 to 1.2 V, depending on the layer, so only the mean of many is a prediction. A state's shares are as the DFT code divides it among the atoms, and another division would give other shares.", "zero_of_the_shifts": "The blank only adds HfO₂ to HfO₂, which should shift nothing, yet its vacuum step lies 0.26 ± 0.05 V from that of the stack with no layer, for an unknown cause. So the zero of these shifts is unsure by about that much, and those from the blank were mostly more negative than the measured ones. This layer's mean shift is negative from the blank and positive from the stack with no layer, so the calculation doesn't show which way it moves a threshold.", "threshold_shift_of_all_cells_V": {"mean": -0.261, "standard_error": 0.077, "cells": 123, "mean_from_the_stack_with_no_layer": 0.012}, "r2SCAN": {"vacuum_step_hafnia_less_silica_eV": -2.433, "slab_gap_eV": 2.815, "highest_filled_state_shares": {"O": 0.96, "Si": 0.03, "Hf": 0.0, "Nb": 0.0, "Sn": 0.01}, "lowest_empty_state_shares": {"O": 0.3, "Si": 0.0, "Hf": 0.06, "Nb": 0.63, "Sn": 0.0}, "threshold_shift_V": 1.685, "largest_force_left_eV_per_angstrom": 0.196, "dopants": {"Nb": {"effective_coordination_number": 4.6, "oxygen_bond_angstrom": 1.928, "share_of_its_oxygens_on_Si": 0.16, "share_of_its_oxygens_on_Hf": 0.56}, "Sn": {"effective_coordination_number": 4.44, "oxygen_bond_angstrom": 1.981, "share_of_its_oxygens_on_Si": 0.56, "share_of_its_oxygens_on_Hf": 0.22}}, "Si_O_Si_bridges": 42, "oxygens_on_one_Si": 12, "O_O_bonds": 0}, "structure_from_the_learned_potentials": {"cell_angstrom": [10.5, 10.5, 29.0], "elements": "O Si Si O Si Si O O O O O O O O Si Si O Si O O Si O Si O O O O O O O O O Si Si Si Si O Si O O O O O O O O O Si Si Si O O Si O Si Si Si O O Si O Si O O O O O O O O Si O O O O Hf O Hf Hf O O Hf O O Hf O O O O O O O O O Hf O O O O Hf Hf O Hf Hf Hf O O Hf O Hf O O Hf Hf Hf O Hf O Hf Hf O Hf O O O O O O O O O O O O Hf O O Hf O O Hf Hf O O O O Nb O Nb O O O O O O O Nb O O Nb O Sn O O O O O Nb O Nb Sn", "tags": "001111010100100111101010100001111000001110011111100001000101111000001001212112212111211222221112121212211222212222211212111111122121111222211212111111111111111111111111111", "positions_angstrom": [[3.792, 8.636, 7.404], [7.759, 6.128, 5.671], [9.829, 1.118, 9.202], [2.188, 9.167, 12.053], [10.389, 8.798, 8.615], [2.264, 9.019, 10.438], [2.529, 9.743, 5.475], [3.896, 5.234, 9.606], [0.84, 8.974, 7.278], [9.614, 7.381, 8.682], [9.82, 1.981, 7.806], [0.315, 0.647, 5.786], [3.145, 10.21, 9.784], [5.934, 2.507, 5.38], [5.158, 8.145, 8.145], [2.771, 9.119, 13.553], [7.399, 3.359, 11.467], [3.179, 1.073, 8.862], [4.361, 9.517, 13.271], [5.305, 6.587, 7.763], [1.097, 5.065, 12.696], [7.894, 6.068, 7.282], [3.297, 6.274, 10.736], [7.062, 10.428, 5.334], [6.538, 3.45, 9.11], [6.581, 5.103, 5.222], [7.075, 1.338, 7.532], [5.059, 8.904, 5.097], [7.426, 7.683, 5.262], [2.912, 7.618, 9.934], [7.783, 0.433, 16.688], [0.786, 1.238, 12.824], [7.334, 4.399, 10.181], [0.003, 4.905, 5.809], [1.467, 10.311, 6.559], [2.9, 5.617, 5.604], [6.392, 8.9, 7.402], [5.436, 4.038, 5.688], [4.319, 3.978, 15.164], [4.537, 6.682, 11.714], [8.726, 1.524, 10.312], [0.161, 3.307, 5.656], [8.515, 2.015, 5.483], [6.706, 5.855, 10.622], [0.676, 3.764, 11.871], [3.084, 2.33, 9.885], [3.239, 2.796, 12.807], [7.383, 1.724, 11.163], [6.06, 1.898, 8.694], [7.073, 1.446, 5.914], [10.377, 5.223, 7.408], [4.625, 1.343, 8.112], [3.629, 8.592, 5.768], [8.738, 4.891, 9.489], [6.535, 8.962, 5.763], [9.963, 1.967, 6.186], [4.356, 5.309, 8.027], [2.601, 9.135, 18.43], [9.2, 5.596, 5.088], [3.022, 3.425, 14.279], [0.718, 1.258, 9.99], [5.907, 7.22, 11.01], [9.438, 10.102, 8.693], [1.372, 5.433, 5.136], [4.016, 4.548, 5.017], [2.956, 5.472, 7.229], [5.168, 4.098, 7.303], [2.117, 0.875, 7.633], [7.16, 0.772, 12.482], [3.246, 7.139, 5.196], [9.157, 5.873, 8.261], [6.191, 1.211, 10.169], [4.304, 7.45, 23.983], [2.328, 6.644, 18.04], [0.807, 10.265, 23.939], [4.386, 7.765, 18.152], [0.87, 9.169, 20.343], [0.806, 3.645, 22.448], [4.307, 8.896, 22.461], [2.052, 2.402, 15.154], [6.058, 5.06, 21.967], [2.564, 5.32, 19.789], [4.327, 6.413, 19.682], [6.311, 6.543, 17.992], [4.305, 3.644, 22.451], [5.436, 1.002, 14.92], [4.322, 9.179, 20.293], [6.058, 10.31, 21.977], [0.805, 5.01, 23.924], [7.804, 10.264, 23.938], [7.808, 5.011, 23.924], [2.556, 5.059, 21.968], [10.134, 4.176, 18.25], [8.319, 8.226, 16.694], [2.598, 0.005, 19.95], [7.803, 2.206, 23.979], [0.863, 6.398, 20.11], [7.803, 7.451, 23.982], [7.632, 1.08, 20.029], [6.055, 6.306, 23.554], [0.774, 7.928, 18.728], [4.304, 2.204, 23.982], [0.806, 8.898, 22.464], [4.165, 2.595, 18.642], [5.631, 5.081, 16.247], [2.556, 2.53, 22.166], [9.556, 7.784, 22.172], [7.806, 8.898, 22.462], [9.554, 10.31, 21.982], [6.132, 5.133, 19.765], [6.055, 7.783, 22.171], [2.555, 10.311, 21.979], [9.555, 6.305, 23.554], [9.554, 1.063, 23.563], [2.555, 6.306, 23.554], [6.112, 9.059, 18.277], [9.526, 5.247, 19.844], [0.806, 2.207, 23.978], [9.445, 0.296, 19.906], [6.055, 1.059, 23.56], [7.832, 9.064, 20.181], [2.024, 6.648, 15.881], [7.488, 5.068, 15.46], [2.554, 7.69, 14.271], [5.553, 4.032, 17.956], [0.304, 5.745, 16.014], [7.7, 6.485, 20.031], [9.555, 2.531, 22.168], [4.31, 10.262, 23.936], [4.284, 1.254, 20.14], [4.307, 5.01, 23.924], [0.885, 1.255, 20.168], [7.797, 4.028, 20.247], [2.523, 1.256, 18.119], [2.247, 10.171, 16.624], [9.556, 5.059, 21.966], [6.054, 2.531, 22.167], [7.804, 3.646, 22.449], [2.556, 7.785, 22.171], [4.364, 3.906, 20.274], [5.996, 0.027, 19.828], [2.556, 1.061, 23.561], [0.78, 3.86, 20.362], [0.806, 7.451, 23.983], [2.084, 4.827, 14.063], [10.206, 5.683, 13.293], [5.834, 0.032, 16.314], [2.507, 3.809, 18.402], [7.802, 7.841, 18.617], [5.443, 1.128, 17.888], [9.514, 6.873, 18.497], [6.605, 8.268, 12.079], [9.601, 10.357, 14.588], [9.681, 1.708, 18.456], [0.439, 0.591, 16.503], [1.106, 8.407, 16.558], [0.698, 2.687, 18.748], [0.749, 8.904, 9.966], [4.218, 9.432, 16.498], [9.212, 9.865, 16.368], [9.721, 9.468, 18.362], [9.402, 4.888, 14.96], [6.716, 9.241, 14.848], [4.225, 6.554, 16.42], [2.158, 10.228, 14.586], [5.533, 8.177, 9.733], [2.027, 5.904, 11.651], [0.39, 1.424, 14.569], [9.777, 2.926, 14.773], [6.193, 9.764, 13.207], [1.803, 2.248, 11.381]]}, "structure_after_r2SCAN": {"cell_angstrom": [10.5, 10.5, 29.0], "elements": "O Si Si O Si Si O O O O O O O O Si Si O Si O O Si O Si O O O O O O O O O Si Si Si Si O Si O O O O O O O O O Si Si Si O O Si O Si Si Si O O Si O Si O O O O O O O O Si O O O O Hf O Hf Hf O O Hf O O Hf O O O O O O O O O Hf O O O O Hf Hf O Hf Hf Hf O O Hf O Hf O O Hf Hf Hf O Hf O Hf Hf O Hf O O O O O O O O O O O O Hf O O Hf O O Hf Hf O O O O Nb O Nb O O O O O O O Nb O O Nb O Sn O O O O O Nb O Nb Sn", "tags": "001111010100100111101010100001111000001110011111100001000101111000001001212112212111211222221112121212211222212222211212111111122121111222211212111111111111111111111111111", "positions_angstrom": [[3.792, 8.636, 7.404], [7.759, 6.128, 5.671], [9.85, 1.101, 9.172], [2.322, 8.976, 11.962], [10.393, 8.782, 8.608], [2.322, 8.952, 10.346], [2.529, 9.743, 5.475], [3.962, 5.178, 9.607], [0.84, 8.974, 7.278], [9.606, 7.376, 8.693], [9.82, 1.981, 7.806], [0.315, 0.647, 5.786], [3.169, 10.208, 9.772], [5.934, 2.507, 5.38], [5.158, 8.145, 8.145], [3.075, 8.918, 13.365], [7.41, 3.35, 11.455], [3.192, 1.06, 8.824], [4.616, 9.386, 13.035], [5.305, 6.587, 7.763], [1.306, 4.954, 12.65], [7.894, 6.068, 7.282], [3.38, 6.257, 10.682], [7.062, 10.428, 5.334], [6.551, 3.426, 9.095], [6.581, 5.103, 5.222], [7.075, 1.338, 7.532], [5.059, 8.904, 5.097], [7.426, 7.683, 5.262], [2.964, 7.556, 9.818], [8.226, -0.177, 16.549], [1.057, 1.024, 12.719], [7.357, 4.369, 10.15], [0.003, 4.905, 5.809], [1.467, 10.311, 6.559], [2.9, 5.617, 5.604], [6.392, 8.9, 7.402], [5.436, 4.038, 5.688], [4.664, 3.626, 14.88], [4.602, 6.711, 11.664], [8.765, 1.588, 10.254], [0.161, 3.307, 5.656], [8.515, 2.015, 5.483], [6.718, 5.822, 10.55], [0.805, 3.654, 11.887], [3.079, 2.361, 9.772], [3.434, 2.612, 12.58], [7.437, 1.726, 11.117], [6.064, 1.883, 8.689], [7.073, 1.446, 5.914], [10.377, 5.223, 7.408], [4.625, 1.343, 8.112], [3.629, 8.592, 5.768], [8.766, 4.867, 9.481], [6.535, 8.962, 5.763], [9.963, 1.967, 6.186], [4.356, 5.309, 8.027], [2.956, 8.54, 18.146], [9.2, 5.596, 5.088], [3.311, 3.182, 14.069], [0.737, 1.185, 9.961], [5.981, 7.208, 10.939], [9.44, 10.081, 8.708], [1.372, 5.433, 5.136], [4.016, 4.548, 5.017], [2.956, 5.472, 7.229], [5.168, 4.098, 7.303], [2.117, 0.875, 7.633], [7.369, 0.711, 12.404], [3.246, 7.139, 5.196], [9.157, 5.873, 8.261], [6.222, 1.19, 10.165], [4.682, 6.734, 23.646], [2.747, 6.102, 17.787], [1.185, 9.549, 23.601], [4.698, 7.216, 18.048], [1.258, 8.479, 20.046], [1.184, 2.929, 22.111], [4.685, 8.18, 22.124], [2.353, 2.204, 14.975], [6.436, 4.344, 21.629], [2.904, 4.648, 19.454], [4.692, 5.743, 19.428], [6.644, 5.967, 17.746], [4.683, 2.928, 22.113], [5.846, 0.598, 14.744], [4.728, 8.469, 19.922], [6.436, 9.594, 21.639], [1.183, 4.294, 23.586], [8.182, 9.548, 23.6], [8.186, 4.295, 23.586], [2.934, 4.343, 21.63], [10.508, 3.555, 17.843], [8.721, 7.648, 16.419], [2.972, -0.598, 19.639], [8.181, 1.49, 23.642], [1.203, 5.712, 19.773], [8.181, 6.735, 23.644], [8.002, 0.416, 19.886], [6.433, 5.59, 23.216], [1.124, 7.289, 18.414], [4.682, 1.488, 23.644], [1.184, 8.182, 22.126], [4.558, 2.0, 18.359], [5.98, 4.647, 16.007], [2.934, 1.814, 21.829], [9.934, 7.068, 21.834], [8.184, 8.182, 22.125], [9.932, 9.594, 21.644], [6.512, 4.48, 19.469], [6.433, 7.067, 21.833], [2.933, 9.595, 21.642], [9.933, 5.589, 23.216], [9.932, 0.347, 23.225], [2.933, 5.59, 23.216], [6.495, 8.487, 17.938], [9.897, 4.569, 19.499], [1.184, 1.491, 23.641], [9.807, -0.342, 19.642], [6.433, 0.343, 23.223], [8.228, 8.396, 19.839], [2.484, 6.231, 15.578], [7.871, 4.695, 15.36], [2.954, 7.495, 14.116], [5.893, 3.482, 17.647], [0.79, 5.317, 15.997], [8.074, 5.815, 19.73], [9.933, 1.815, 21.83], [4.688, 9.546, 23.598], [4.66, 0.589, 19.869], [4.685, 4.294, 23.586], [1.257, 0.568, 19.731], [8.166, 3.351, 19.907], [3.029, 0.647, 17.827], [2.6, 9.674, 16.39], [9.934, 4.343, 21.628], [6.432, 1.815, 21.83], [8.182, 2.93, 22.112], [2.934, 7.069, 21.834], [4.746, 3.238, 19.978], [6.386, -0.575, 19.524], [2.934, 0.345, 23.224], [1.118, 3.148, 19.979], [1.184, 6.735, 23.645], [2.439, 4.663, 13.92], [10.504, 5.569, 13.396], [6.242, -0.475, 16.107], [2.904, 3.195, 18.071], [8.121, 7.185, 18.29], [5.961, 0.612, 17.704], [9.852, 6.263, 18.208], [6.822, 8.2, 11.934], [10.102, 9.975, 14.481], [9.845, 1.209, 18.326], [0.867, 0.353, 16.462], [1.404, 7.968, 16.292], [0.968, 1.983, 18.285], [0.792, 8.862, 9.937], [4.579, 9.072, 16.25], [9.654, 9.286, 16.165], [10.199, 8.928, 18.076], [9.796, 4.579, 14.995], [7.074, 8.882, 14.621], [4.601, 6.138, 16.155], [2.478, 10.021, 14.418], [5.549, 8.2, 9.72], [2.119, 5.854, 11.59], [0.74, 1.142, 14.48], [10.102, 2.616, 14.724], [6.448, 9.672, 13.089], [1.881, 2.151, 11.282]]}, "run_times": ["melt and quench of 2 cells with the learned potential PET-MAD, 64 runs (171 atoms): 3,361 to 6,929 s each on 4 vCPUs (AMD EPYC, Intel Xeon).", "r²SCAN relaxation, 128 runs (171 atoms): 155 to 892 s each on 16 vCPUs (AMD EPYC, Intel Xeon).", "HSE06 single point, 4 runs (171 atoms): 633 to 824 s each on 16 vCPUs (AMD EPYC, Intel Xeon)."]}